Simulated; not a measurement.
{"formula": "La8Cu7O19", "space_group": "C2/c", "property": "vacancy", "of": {"defect": "La vacancy", "charge": 0}, "method": {"name": "r²SCAN supercell, relaxed in a fixed cell", "program": "dft", "known_error": "In 25 pure metals the vacancy's energy was 0.3 eV from the measured one on average and up to 1.1 eV off, and five vacancies other than O's in compounds with a gap were 0.2 to 1.1 eV too low; no alloy or metallic compound was checked, and of magnetic compounds only two oxides, whose O vacancies were 0.3 and 0.9 eV too high."}, "notes": ["Those differ slightly, which adds to the error of any difference between the runs, and can by itself fail a check.", "Only the neutral defect was calculated, though in a crystal with a gap a charged one may cost less.", "An element's sites are numbered in the order in which the structure lists them.", "The remaining notes are on the crystal's structure and ground state.", "r²SCAN can choose the wrong magnetic order, or give one to a crystal that really has none."], "caution": "The crystal's structure or ground state is in some doubt; see the notes after the results.", "values": {"formation_energy_with_its_atom_put_in_its_element_eV": null, "element_as": null, "change_of_net_moment_muB": null}, "structure": {"cell": {"a": 13.846, "b": 3.76, "c": 34.525, "beta": 99.69}, "sites": [["La", "8f", 0.0531, 0.0063, 0.4233], ["La", "8f", 0.0635, 0.0302, 0.6824], ["La", "8f", 0.1822, 0.0235, 0.7884], ["La", "8f", 0.1989, 0.4542, 0.1066], ["Cu", "4e", 0, 0.4738, 0.25], ["Cu", "8f", 0.0873, 0.3712, 0.5228], ["Cu", "8f", 0.1202, 0.478, 0.3581], ["Cu", "8f", 0.2347, 0.495, 0.9692], ["O", "4e", 0, 0.9735, 0.25], ["O", "8f", 0.0455, 0.445, 0.1282], ["O", "8f", 0.0487, 0.4736, 0.97], ["O", "8f", 0.062, 0.4758, 0.3036], ["O", "8f", 0.1124, 0.0644, 0.5682], ["O", "8f", 0.1205, 0.0228, 0.8579], ["O", "8f", 0.1623, 0.4628, 0.2306], ["O", "8f", 0.1787, 0.4918, 0.4137], ["O", "8f", 0.2213, 0.0396, 0.6646], ["O", "8f", 0.2364, 0.4944, 0.5276]], "relaxed_in": "r²SCAN", "starting_structure": "a calculated one from the Materials Project"}, "ground_state": {"method": "r²SCAN", "program": "dft", "energy_above_hull_meV_per_atom": 31, "magnetic_order": "antiferromagnetic"}, "notes_on_the_results": {"notes": ["Its energy isn't settled. It changes the moments of atoms over 5.0 Å away by up to 0.3 μB, so the supercell has left the crystal's magnetic state. In a supercell of 272 atoms that repeats every 8.9 Å, the calculation gave 8.62 eV for the vacancy on La3, against double hcp La (space group P6_3/mmc). That is after 0.09 eV was taken off, by an estimate, for electrons or holes that crowd the bands. The cell's net moment changed by 2.21 μB. A lone vacancy's energy in this crystal may be very different, so nothing here counts as a value. A learned potential (PET-OMat) gave DFT its first guess. 24 further starting structures for DFT, on three of the sites, had a new bond between two of the vacancy's anions, or one anion moved into the empty site. Those gave no clearly lower form.", "The remaining notes are on the crystal's structure and ground state.", "Without a U, the gap in r²SCAN of a compound with moments on an open d shell can be several times too narrow."]}, "run_times": {"this_property": ["Choice of a supercell: 1 s on 16 vCPUs (Intel Xeon).", "The learned potential PET-OMat, relaxations of a supercell with a vacancy (271 atoms, 8 defect positions): 23 min on 16 vCPUs (AMD EPYC).", "r²SCAN relaxation in a fixed cell, 27 runs (271 atoms, 6 k-points, spin-polarised): from 9.7 min (2 steps) to 37 min (17 steps) on 32 vCPUs, summing to 10 h.", "r²SCAN single point, 31 runs (271 atoms, 6 k-points, spin-polarised): 7.0 to 32 min each on 32 vCPUs, summing to 6.0 h.", "r²SCAN single point, 3 runs (spin-polarised): from 2.8 min (136 atoms, 12 k-points) to 21 min (271 atoms, 6 k-points) on 16 vCPUs (AMD EPYC), summing to 32 min.", "r²SCAN single point, 3 runs (271 atoms, 6 k-points, spin-polarised): 89 min to 3.1 h each on 32 vCPUs, summing to 6.7 h.", "r²SCAN single point, 17 runs (271 atoms, 6 k-points, spin-polarised): 13 to 55 min each on 16 vCPUs (AMD EPYC), summing to 5.4 h.", "r²SCAN single point, 9 runs (18 k-points, spin-polarised): from 12 min to 30 min (both of those: 271 atoms) on 32 vCPUs, summing to 2.7 h.", "r²SCAN relaxation in a fixed cell, 14 runs (6 k-points, spin-polarised): from 8.8 min (272 atoms, 6 steps) to 43 min (271 atoms, 25 steps) on 32 vCPUs (AMD EPYC), summing to 7.8 h.", "r²SCAN relaxation in a fixed cell, unfinished, 2 runs (271 atoms, 6 k-points, spin-polarised): 6.8 h each on 32 vCPUs (AMD EPYC).", "Together these used 1605 vCPU-hours.", "Its runs, timed or not, include those on the perfect crystal, but not any shared ones behind its element's energy."]}}